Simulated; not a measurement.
{"series": "Wet etching by H₃PO₄, with 2 further water molecules: MO₂(OH)–OMO₂OH", "what_changes": "the element M", "about": "These values are gathered from the members' own records, and the series may have further members that aren't given here. A pair of members is compared in the methods that have both. The methods disagree on it if two put it in opposite orders, each by more than any stated margin, and it's otherwise too close to tell if one is within that margin. Signs are counted likewise. A percentage is null where the mean size is within the margin. Agreement between methods doesn't show that they're right.", "quantities": [{"quantity": "the free-energy barrier at 25 °C, in kJ/mol, as the largest rise from the separate reactants, their complex or an intermediate", "methods_and_checks": ["Each cluster is a free molecule, whose name gives the bond that breaks after a dash, or as atoms 1 and 2 of its SMILES, and one step's rate isn't a film's etch rate. The functionals' values are def2-TZVPD single points by PySCF 2.15.1, in SMD water unless another continuum is named, on B3LYP-D4's structures, which a learned potential proposed, and with B3LYP-D4's vibrations. Any CCSD(T) is Psi4 1.11's DLPNO, with MP2's correction to the basis limit and ωB97M-V's solvation. The separate reactants are the cluster alone, and the etchant with its waters, each at 1 mol/L but for water, which is pure. Every method's barrier is along the path whose top is the lowest found by ωB97M-V, though it may start from a minimum beside that path, and every method's highest free energy is on that same path, which needn't be the lowest by the other methods. These calculations missed their check against measurements. ωB97M-V's barriers are 13 kJ/mol (17%) off on average for molecules in water, and order 49 of 53 clearly different pairs rightly, but its differences are about as far off as the measured ones are large. Against films' etch rates it's 27 kJ/mol (30%) off for Si, Ge and their compounds, and 44 (54%) too low for metals' oxides. It orders only 24 of 35 clear pairs of films rightly, and wrongly makes nitride faster than silica in dilute HF, and Ge slower than Si in H₂O₂.", "A metal starts with at most four neighbours here, fewer than it has in many solids, and so may react far more easily than its film. Its levels include its uptake of water, which is taken to be fast, so they aren't like for like with a nonmetal's. It can take up only the case's own few waters, which it shares with any second metal, so it may still have too few."], "members": [{"member": "MoO₂(OH)–OMoO₂OH", "note": "Binding first. Its record lists a doubt.", "ωB97M-V": 34.6, "PBE0-D3(BJ)": 33.9, "r²SCAN-D4": 30.3, "LC-ωPBE-D3(BJ)": 31.3, "ωB97M-V in C-PCM": 56.2}, {"member": "WO₂(OH)–OWO₂OH", "note": "Binding first.", "ωB97M-V": 36.5, "PBE0-D3(BJ)": 25.0, "r²SCAN-D4": 32.5, "LC-ωPBE-D3(BJ)": 36.4, "ωB97M-V in C-PCM": 64.3}], "agreement": {"margin": 4.0, "all methods": {"on_each_member's_sign": {"agree": 2, "disagree": 0}, "on_each_pair's_order": {"agree": 0, "disagree": 1}}, "PBE0-D3(BJ) against ωB97M-V": {"on_each_member's_sign": {"agree": 2, "disagree": 0}, "on_each_pair's_order": {"agree": 0, "disagree": 0, "too_close_to_tell": 1}, "mean_difference": -6.1, "mean_absolute_difference_as_percent_of_the_mean_size": 17.2, "mean_absolute_difference_in_changes_between_members_as_percent_of_their_mean_size": null}, "r²SCAN-D4 against ωB97M-V": {"on_each_member's_sign": {"agree": 2, "disagree": 0}, "on_each_pair's_order": {"agree": 0, "disagree": 0, "too_close_to_tell": 1}, "mean_difference": -4.15, "mean_absolute_difference_as_percent_of_the_mean_size": 11.7, "mean_absolute_difference_in_changes_between_members_as_percent_of_their_mean_size": null}, "LC-ωPBE-D3(BJ) against ωB97M-V": {"on_each_member's_sign": {"agree": 2, "disagree": 0}, "on_each_pair's_order": {"agree": 0, "disagree": 0, "too_close_to_tell": 1}, "mean_difference": -1.7, "mean_absolute_difference_as_percent_of_the_mean_size": 4.8, "mean_absolute_difference_in_changes_between_members_as_percent_of_their_mean_size": null}, "ωB97M-V in C-PCM against ωB97M-V": {"on_each_member's_sign": {"agree": 2, "disagree": 0}, "on_each_pair's_order": {"agree": 0, "disagree": 0, "too_close_to_tell": 1}, "mean_difference": 24.7, "mean_absolute_difference_as_percent_of_the_mean_size": 69.5, "mean_absolute_difference_in_changes_between_members_as_percent_of_their_mean_size": null}}}, {"quantity": "the path's highest free energy above the separate reactants at 25 °C, in kJ/mol", "methods_and_checks": ["Each cluster is a free molecule, whose name gives the bond that breaks after a dash, or as atoms 1 and 2 of its SMILES, and one step's rate isn't a film's etch rate. The functionals' values are def2-TZVPD single points by PySCF 2.15.1, in SMD water unless another continuum is named, on B3LYP-D4's structures, which a learned potential proposed, and with B3LYP-D4's vibrations. Any CCSD(T) is Psi4 1.11's DLPNO, with MP2's correction to the basis limit and ωB97M-V's solvation. The separate reactants are the cluster alone, and the etchant with its waters, each at 1 mol/L but for water, which is pure. Every method's barrier is along the path whose top is the lowest found by ωB97M-V, though it may start from a minimum beside that path, and every method's highest free energy is on that same path, which needn't be the lowest by the other methods. These calculations missed their check against measurements. ωB97M-V's barriers are 13 kJ/mol (17%) off on average for molecules in water, and order 49 of 53 clearly different pairs rightly, but its differences are about as far off as the measured ones are large. Against films' etch rates it's 27 kJ/mol (30%) off for Si, Ge and their compounds, and 44 (54%) too low for metals' oxides. It orders only 24 of 35 clear pairs of films rightly, and wrongly makes nitride faster than silica in dilute HF, and Ge slower than Si in H₂O₂.", "A metal starts with at most four neighbours here, fewer than it has in many solids, and so may react far more easily than its film. Its levels include its uptake of water, which is taken to be fast, so they aren't like for like with a nonmetal's. It can take up only the case's own few waters, which it shares with any second metal, so it may still have too few."], "members": [{"member": "MoO₂(OH)–OMoO₂OH", "ωB97M-V": 27.5, "PBE0-D3(BJ)": 33.9, "r²SCAN-D4": 17.6, "LC-ωPBE-D3(BJ)": 24.9, "ωB97M-V in C-PCM": 19.2}, {"member": "WO₂(OH)–OWO₂OH", "ωB97M-V": 1.6, "PBE0-D3(BJ)": 1.0, "r²SCAN-D4": -5.8, "LC-ωPBE-D3(BJ)": -1.4, "ωB97M-V in C-PCM": -11.8}], "agreement": {"margin": 4.0, "all methods": {"on_each_member's_sign": {"agree": 1, "disagree": 0, "too_close_to_tell": 1}, "on_each_pair's_order": {"agree": 1, "disagree": 0}}, "PBE0-D3(BJ) against ωB97M-V": {"on_each_member's_sign": {"agree": 1, "disagree": 0, "too_close_to_tell": 1}, "on_each_pair's_order": {"agree": 1, "disagree": 0}, "mean_difference": 2.9, "mean_absolute_difference_as_percent_of_the_mean_size": 24.1, "mean_absolute_difference_in_changes_between_members_as_percent_of_their_mean_size": 27.0}, "r²SCAN-D4 against ωB97M-V": {"on_each_member's_sign": {"agree": 1, "disagree": 0, "too_close_to_tell": 1}, "on_each_pair's_order": {"agree": 1, "disagree": 0}, "mean_difference": -8.65, "mean_absolute_difference_as_percent_of_the_mean_size": 59.5, "mean_absolute_difference_in_changes_between_members_as_percent_of_their_mean_size": 9.7}, "LC-ωPBE-D3(BJ) against ωB97M-V": {"on_each_member's_sign": {"agree": 1, "disagree": 0, "too_close_to_tell": 1}, "on_each_pair's_order": {"agree": 1, "disagree": 0}, "mean_difference": -2.8, "mean_absolute_difference_as_percent_of_the_mean_size": 19.2, "mean_absolute_difference_in_changes_between_members_as_percent_of_their_mean_size": 1.5}, "ωB97M-V in C-PCM against ωB97M-V": {"on_each_member's_sign": {"agree": 1, "disagree": 0, "too_close_to_tell": 1}, "on_each_pair's_order": {"agree": 1, "disagree": 0}, "mean_difference": -10.9, "mean_absolute_difference_as_percent_of_the_mean_size": 74.6, "mean_absolute_difference_in_changes_between_members_as_percent_of_their_mean_size": 19.7}}}, {"quantity": "the free energy of the whole reaction with the neutral reagent, between separate molecules with no explicit water at 25 °C, in kJ/mol", "methods_and_checks": ["Each cluster is a free molecule, whose name gives the bond that breaks after a dash, or as atoms 1 and 2 of its SMILES, and one step's rate isn't a film's etch rate. The functionals' values are def2-TZVPD single points by PySCF 2.15.1, in SMD water unless another continuum is named, on B3LYP-D4's structures, which a learned potential proposed, and with B3LYP-D4's vibrations. Any CCSD(T) is Psi4 1.11's DLPNO, with MP2's correction to the basis limit and ωB97M-V's solvation. The separate reactants are the cluster alone, and the etchant with its waters, each at 1 mol/L but for water, which is pure.", "Against eight measured equilibria, ωB97M-V's net reactions are 28 kJ/mol (109%) too favourable for the four in which HF replaces a borate's OH, and 6 (47%) off on average for the rest."], "members": [{"member": "MoO₂(OH)–OMoO₂OH", "ωB97M-V": 11.1, "PBE0-D3(BJ)": 13.2, "r²SCAN-D4": 13.8, "LC-ωPBE-D3(BJ)": 11.1, "CCSD(T)": 18.6, "ωB97M-V in C-PCM": 16.7}, {"member": "WO₂(OH)–OWO₂OH", "ωB97M-V": 14.0, "PBE0-D3(BJ)": 14.7, "r²SCAN-D4": 15.7, "LC-ωPBE-D3(BJ)": 13.2, "CCSD(T)": 20.1, "ωB97M-V in C-PCM": 14.7}], "agreement": {"margin": 4.0, "all methods": {"on_each_member's_sign": {"agree": 2, "disagree": 0}, "on_each_pair's_order": {"agree": 0, "disagree": 0, "too_close_to_tell": 1}}, "PBE0-D3(BJ) against ωB97M-V": {"on_each_member's_sign": {"agree": 2, "disagree": 0}, "on_each_pair's_order": {"agree": 0, "disagree": 0, "too_close_to_tell": 1}, "mean_difference": 1.4, "mean_absolute_difference_as_percent_of_the_mean_size": 11.2, "mean_absolute_difference_in_changes_between_members_as_percent_of_their_mean_size": null}, "r²SCAN-D4 against ωB97M-V": {"on_each_member's_sign": {"agree": 2, "disagree": 0}, "on_each_pair's_order": {"agree": 0, "disagree": 0, "too_close_to_tell": 1}, "mean_difference": 2.2, "mean_absolute_difference_as_percent_of_the_mean_size": 17.5, "mean_absolute_difference_in_changes_between_members_as_percent_of_their_mean_size": null}, "LC-ωPBE-D3(BJ) against ωB97M-V": {"on_each_member's_sign": {"agree": 2, "disagree": 0}, "on_each_pair's_order": {"agree": 0, "disagree": 0, "too_close_to_tell": 1}, "mean_difference": -0.4, "mean_absolute_difference_as_percent_of_the_mean_size": 3.2, "mean_absolute_difference_in_changes_between_members_as_percent_of_their_mean_size": null}, "CCSD(T) against ωB97M-V": {"on_each_member's_sign": {"agree": 2, "disagree": 0}, "on_each_pair's_order": {"agree": 0, "disagree": 0, "too_close_to_tell": 1}, "mean_difference": 6.8, "mean_absolute_difference_as_percent_of_the_mean_size": 54.2, "mean_absolute_difference_in_changes_between_members_as_percent_of_their_mean_size": null}, "ωB97M-V in C-PCM against ωB97M-V": {"on_each_member's_sign": {"agree": 2, "disagree": 0}, "on_each_pair's_order": {"agree": 0, "disagree": 0, "too_close_to_tell": 1}, "mean_difference": 3.15, "mean_absolute_difference_as_percent_of_the_mean_size": 25.1, "mean_absolute_difference_in_changes_between_members_as_percent_of_their_mean_size": null}}}]}